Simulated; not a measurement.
{"formula": "NaAc4Co3O12", "space_group": "Im-3", "property": "orbital make-up of the electronic states", "method": {"name": "r²SCAN+U (U = 2.3 eV on Co), with Löwdin's projections of the states", "program": "our DFT code", "known_error": "In our tests on eleven compounds of Cr to Ni, VASP's U, which acts on other orbitals than our DFT code's, gave the d states 1 to 9 points more of the valence edge, in one made the lowest empty state another band's, and moved the d states' centre up by up to 0.4 eV and the anion's p down by up to 0.6 in the five where those were compared, while another choice of orbitals often changes a share by 10 to 60% of itself."}, "notes": ["Our DFT code projects the states on free atoms' orbitals, made orthogonal by Löwdin's method, and our own script averages over energy, so counts and shares are approximate.", "A shell's centre is the mean energy of the middle 80% of its filled states, over all its element's atoms, and its marks are the means around their 10% and 90% points. Its count includes its share of the bonds, so a formally empty shell has one too.", "What a shell has below the lowest energy that is counted, as in the 2s bands of N, O and F, is left out, so its count can be short.", "Energies are from the Fermi level, and states are counted down to −12 eV. A shell may have gaps between its marks, so its centre is a mean and needn't be a level. Weight in a distant band can pull a mark far out, and the centre too.", "The U lowers the filled states of the shell that it acts on and raises the empty ones, so these figures depend on its size.", "Densities of states are of both spins, and are converged to about 5%, except beside narrow peaks and in dips. Those at the Fermi level are averaged over about 0.1 eV, so beside a steep edge they take in its tail.", "The rest of the states lies in shells that aren't named, such as most elements' outer s, or in no orbital, as between the atoms. Most metals' empty p shells aren't projected on, so their neighbours' counts and shares take in part of that weight.", "The d shell of Ac is wide enough to take in part of the neighbours' states, so its weight in the filled states and at the Fermi level can be too high.", "The f shell of Ac is empty in the free atom, so its count is mixed in from other states, and its weight in the filled states and at the Fermi level depends much on the projection.", "The values leave out spin–orbit coupling.", "The remaining notes are on the crystal's structure and ground state.", "r²SCAN+U can choose the wrong magnetic order, or give one to a crystal that really has none.", "With a U, an order of the d orbitals can distort a crystal far more than it really does."], "caution": "The crystal's structure or ground state is in some doubt; see the notes after the results.", "values": {"filled_shells": {"Co 3d": {"electrons_per_atom": 6.9, "centre_eV": -3.44, "lower_mark_eV": -5.7, "upper_mark_eV": -0.6}, "Ac 6d": {"electrons_per_atom": 1.0, "centre_eV": -2.73, "lower_mark_eV": -4.9, "upper_mark_eV": -0.9}, "Ac 5f": {"electrons_per_atom": 0.4, "centre_eV": -2.41, "lower_mark_eV": -5.0, "upper_mark_eV": -0.7}, "O 2p": {"electrons_per_atom": 4.8, "centre_eV": -2.39, "lower_mark_eV": -4.9, "upper_mark_eV": -0.7}}, "states_at_the_fermi_level_per_eV_per_atom": 0.088, "mean_states_per_eV_per_atom_in_ranges_from_the_fermi_level": {"−1.5 to 0 eV": 0.95, "−0.3 to 0 eV": 0.33, "0 to 0.3 eV": 0.062, "0 to 1.5 eV": 0.059}, "shares_at_the_fermi_level_percent": {"O 2p": 57, "Co 3d": 36, "Ac 5f": 1, "Ac 6d": 1, "the rest": 5}, "states_at_the_fermi_level_per_eV_per_atom_of_its_element": {"Co 3d": 0.21, "Ac 6d": 0.003, "Ac 5f": 0.005, "O 2p": 0.084}}, "structure": {"cell": {"a": 7.866}, "sites": [["Na", "2a", 0, 0, 0], ["Co", "6b", 0, 0.5, 0.5], ["Ac", "8c", 0.25, 0.25, 0.25], ["O", "12d", 0.2705, 0, 0], ["O", "12e", 0.2467, 0, 0.5]], "relaxed_in": "r²SCAN+U (U = 2.3 eV on Co)", "starting_structure": "a calculated one from the Alexandria database"}, "ground_state": {"method": "r²SCAN+U", "program": "our DFT code", "energy_above_hull_meV_per_atom": 22, "magnetic_order": "ferromagnetic"}, "notes_on_the_results": {"notes": ["Within 1.5 eV of the Fermi level the density of states, per eV and atom and averaged over about 0.1 eV, is highest (1.37) at −1.40 eV. It stays above half of that from −2.38 to −0.43 eV, which reaches beyond those 1.5 eV. Within 1.5 eV of the Fermi level it is lowest (0.041) at +1.10 eV.", "The remaining notes are on the crystal's structure and ground state.", "The crystal's structure is within 0.1 Å of space group Im-3m.", "The crystal's relaxation began in space group Im-3m with 20 atoms in the primitive cell, and didn't keep that symmetry.", "The electrons with a U may settle in several states, and this is the lowest that a search found in this cell.", "The crystal comes out as a metal with its U, which suits insulators: a U favours moments, and an order of charges or orbitals that would open a gap can be missed."]}, "run_times": {"this_property": ["Our DFT code, r²SCAN+U single point with density of states (20 atoms, 7×7×7 k-mesh, 12×12×12 k-mesh for the density of states, spin-polarised): 67 s on 16 vCPUs (Intel Xeon)."]}}